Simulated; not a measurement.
{"formula": "AgCdAlTe3", "space_group": "Cm", "property": "point defect", "of": {"defect": "Te vacancy", "site": ["Te", "2a", 0.5014, 0, 0.2558]}, "method": {"name": "HSE06 supercell at one k-point, with the atoms held where r²SCAN+rVV10 left them after a search in PBEsol, and corrected for its size", "program": "VASP 6.6.1, with our DFT code for the band gap and the permittivities, and pydefect 0.10.1 for the correction", "known_error": "Seven anion vacancies' levels were 0.5 eV from measured ones on average."}, "notes": ["Charges from +2 to −4 were calculated, in a supercell of 48 atoms whose images lie 10.9 Å apart. There, at one mean-value k-point, away from Γ, VASP relaxed 23 defect structures with PBEsol, and then, with r²SCAN+rVV10, the best at each charge that the defect held. A relaxation stops, often at its first step in the second functional, once it is predicted to gain under 4 meV more in the first or 8 meV in the second, and that gain is counted. One that runs out of steps may have up to 50 meV left. The size correction (after Kumagai and Oba) uses a static permittivity of 9.8 to 10.3 by axis. Of three sites it is on the one that is lowest at a charge of +2, by 0.19 and 0.23 eV in PBEsol. Its other charges were started only there, and on another site its levels may differ.", "Only the nearest neighbours are listed, so longer bonds may be left out.", "The remaining notes are on the crystal's structure and ground state.", "r²SCAN+rVV10 puts Cu's and Ag's filled d levels too high, so such a compound's gap is typically 0.6 to 1.1 eV too narrow, and can close."], "caution": "Some of these results are doubtful; see the notes after them.", "values": {"host_band_gap_eV": 1.32, "stable_charges": [2, 0, -1, -2], "transition_levels": [{"charges": "+2/0", "above_valence_band_eV": 0.16, "below_conduction_band_eV": 1.17}, {"charges": "0/-1", "above_valence_band_eV": 0.95, "below_conduction_band_eV": 0.38}, {"charges": "-1/-2", "above_valence_band_eV": 1.26, "below_conduction_band_eV": 0.07}]}, "structure": {"cell": {"a": 14.828, "b": 4.427, "c": 6.434, "beta": 115.74}, "sites": [["Ag", "2a", 0, 0, 0], ["Cd", "2a", 0.3283, 0, 0.3257], ["Al", "2a", 0.6595, 0, 0.6421], ["Te", "2a", 0.1602, 0, 0.8833], ["Te", "2a", 0.5014, 0, 0.2558], ["Te", "2a", 0.8242, 0, 0.5899]], "relaxed_in": "r²SCAN+rVV10", "starting_structure": "a calculated one, made by putting other elements into a structure from the Materials Project or the Crystallography Open Database and relaxing it with the learned potential PET-OMat"}, "ground_state": {"method": "r²SCAN+rVV10", "program": "our DFT code", "energy_above_hull_meV_per_atom": 20, "magnetic_order": "none"}, "notes_on_the_results": {"notes": ["VASP then ran HSE06 on five of the defect's structures and on the perfect cell, with the atoms held. Those are the states that were stable in r²SCAN or might become so, and the hybrid hasn't tested any other charge. The valence-band top is the perfect cell's highest level, moved by r²SCAN's step from its k-point to the true top, and the gap of 1.3 eV is HSE06's by our DFT code. These values leave out spin–orbit coupling, which narrows the ground state's gap by 0.07 eV.", "As the Fermi level rises through the gap, the defect's charge goes from +2 to 0, then −1, then −2. (+2/0) lies 0.16 eV above the valence-band top and 1.17 eV below the conduction-band bottom. It takes more than one electron at once (negative U), and there the charge +1 lies 0.58 eV higher. (0/−1) lies 0.95 eV above the valence-band top and 0.38 eV below the conduction-band bottom. (−1/−2) lies 1.26 eV above the valence-band top and 0.07 eV below the conduction-band bottom.", "Counting from the valence-band top, the study from r²SCAN+rVV10's energies, in the same gap, has (0/−1) at 0.76 eV; (−1/−2) at 1.21 eV.", "At a charge of +2, its nearest Al (at first 2.57 Å away) moves about 0.75 Å outwards, its 2 nearest Ag (at first 2.75 Å away) move about 0.6 Å outwards, and its nearest Cd (at first 2.79 Å away) moves about 0.85 Å outwards. At a charge of 0, one Ag atom nearby moves 1.2 Å towards the site, and then has 1 Al at 2.67 Å, 1 Ag at 2.78 Å and 2 Te at 2.90 to 3.05 Å, while one other Ag atom moves 1.2 Å towards the site. At a charge of −1, with one unpaired electron and 59% of the atoms' spin on one Cd, one Al and two Ag, one Ag atom nearby moves 1.8 Å towards the site, and then has 1 Al at 2.66 Å, 1 Ag at 2.70 Å, 1 Te at 2.79 Å and 1 Cd at 2.85 Å, while one other Ag atom moves 1.8 Å towards the site. At a charge of −2, one Ag atom nearby moves 1.8 Å towards the site, and then has 1 Al at 2.63 Å, 1 Ag at 2.69 Å, 1 Cd at 2.76 Å and 1 Te at 2.81 Å, while one other Ag atom moves 1.7 Å towards the site.", "That near the valence-band top, and at so high a charge, (+2/0) may not lie in the gap at all, given the error of the correction for the cell's size. That near the conduction-band bottom, and at so high a charge, (−1/−2) may not lie in the gap at all, given the error of the correction for the cell's size."]}, "run_times": {"this_property": ["Our DFT code, r²SCAN single point, 2 runs (6 atoms): 5 s (48 k-points) and 29 s (192 k-points) on 4 vCPUs.", "Our DFT code, r²SCAN single point with band energies (6 atoms, 135 k-points, bands at 164 k-points): 17 s on 16 vCPUs (Intel Xeon).", "Our DFT code, r²SCAN single point with band energies (6 atoms, 135 k-points, bands at 21 k-points): 22 s on 4 vCPUs (Intel Xeon Platinum 8488C).", "Our DFT code, HSE06 single point with band energies (6 atoms, 72 k-points, bands at 2 k-points): 77 s on 16 vCPUs (AMD EPYC).", "Our DFT code, HSE06 single point (6 atoms, 72 k-points): 59 s on 16 vCPUs (AMD EPYC).", "Our DFT code, r²SCAN single point with band energies (6 atoms, 135 k-points, bands at 4 k-points): 14 s on 4 vCPUs (AMD EPYC).", "Our DFT code, r²SCAN DFPT Γ-point phonons, permittivity and Born charges with their ground state (6 atoms, 135 k-points, further k-points of its own for the field's response): 66 s on 16 vCPUs (AMD EPYC).", "pydefect, finite-size charge corrections, 34 runs: 1 to 6 s each on 4 vCPUs, summing to 80 s.", "Its runs, timed or not, include those on the perfect crystal, and the semilocal search for the defect's structures."]}}